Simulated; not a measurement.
{"formula": "Ti4NbMn5", "space_group": "P4/mmm", "property": "relaxed structure and formation energy", "method": {"name": "r²SCAN", "program": "dft", "known_error": "On magnetic metals in our tests, it missed measured formation enthalpies by 0.08 eV per atom and volumes by 2% on average. Its competing phases and elements may have used any of our builds. Put on one zero, their energies agreed within 0.13 meV per atom in nine of ten, but about one magnetic run in fifty ended in another state."}, "notes": ["A learned potential took the relaxation's first steps, and DFT finished it. No distortion of lower symmetry was looked for, except any that an order of spins or orbitals brings, so the crystal may be unstable against one.", "In our tests the cohesive energies of 22 transition metals missed by 0.4 eV per atom on average, and a compound carries its elements' errors in proportion.", "The states at the Fermi level are averaged over about 0.1 eV.", "A label such as Ti1 counts that element's sites, in the structure's order.", "The formation energy is relative to ω-Ti (lower in r²SCAN than its usual form), bcc Nb and antiferromagnetic δ-Mn (lower in r²SCAN than its usual form).", "Our list of phases has no other structure of this formula, so none was compared.", "r²SCAN can give a metal moments that are too large, or that the real one lacks, and can choose the wrong order."], "caution": "Some of these results are doubtful; see the notes after them.", "values": {"formation_energy_eV_per_atom": -0.096, "energy_above_hull_meV_per_atom": 18, "cohesive_energy_eV_per_atom": 4.23, "band_gap_eV": 0.0, "states_at_fermi_level_per_eV_per_atom": 0.75, "unenhanced_sommerfeld_coefficient_mJ_per_K2_per_mol_of_atoms": 1.76, "density_g_per_cm3": 6.66, "volume_Å3_per_atom": 13.94, "magnetic_order": "ferrimagnetic", "kind_of_order_is_decided_in_this_method": false, "net_moment_μB_per_formula_unit": 3.78, "dimensions_of_bonding": 3, "is_polar": false, "nearest_neighbours_Å": {"Ti–Mn": 2.58, "Nb–Mn": 2.63}, "neighbours": {"Ti1": "8 Mn (4 at 2.58 and 4 at 2.67 Å), 1 Nb at 2.96 Å and 5 Ti (4 at 3.03 and 1 at 3.19 Å)", "Ti2": "8 Mn (4 at 2.59 and 4 at 2.66 Å) and 6 Ti (1 at 2.91, 4 at 3.03 and 1 at 3.19 Å)", "Nb": "8 Mn at 2.63 Å, 2 Ti at 2.96 Å and 4 Nb at 3.03 Å", "Mn1": "8 Ti at 2.59 Å and 6 Mn (4 at 3.03 and 2 at 3.04 Å)", "Mn2": "4 Ti at 2.58 Å, 4 Nb at 2.63 Å and 6 Mn (4 at 3.03, 1 at 3.04 and 1 at 3.05 Å)", "Mn3": "8 Ti (4 at 2.66 and 4 at 2.67 Å) and 6 Mn (4 at 3.03 and 2 at 3.04 Å)"}, "lowest_mixture_of_other_formulas": [{"formula": "TiMn", "space_group": "Pm-3m", "share_of_atoms": 0.6, "formation_energy_eV_per_atom": -0.124, "structure_is_by_analogy": true}, {"formula": "TiMn2", "space_group": "P6_3/mmc", "share_of_atoms": 0.3, "formation_energy_eV_per_atom": -0.134, "structure_is_from": "the Materials Project"}, {"formula": "Nb", "share_of_atoms": 0.1}], "energy_above_that_mixture_meV_per_atom": 18}, "structure": {"cell": {"a": 3.028, "c": 15.204}, "sites": [["Ti", "2g", 0, 0, 0.1946], ["Ti", "2g", 0, 0, 0.4043], ["Nb", "1a", 0, 0, 0], ["Mn", "1d", 0.5, 0.5, 0.5], ["Mn", "2h", 0.5, 0.5, 0.1004], ["Mn", "2h", 0.5, 0.5, 0.3]], "relaxed_in": "r²SCAN", "before_relaxation": {"source": "a calculated one from the Alexandria database", "space_group": "P4/mmm", "cell": {"a": 3.009, "c": 15.018}, "sites": [["Ti", "2g", 0, 0, 0.2024], ["Ti", "2g", 0, 0, 0.4004], ["Nb", "1a", 0, 0, 0], ["Mn", "1d", 0.5, 0.5, 0.5], ["Mn", "2h", 0.5, 0.5, 0.1026], ["Mn", "2h", 0.5, 0.5, 0.302]]}}, "notes_on_the_results": {"notes": ["The hull is built from a list of measured and predicted phases of these elements, in the same method. Most of those were relaxed by a learned potential and then loosely by DFT, which in a few left the potential's cell as it was. Where a further search of such a phase's structure and magnetic order ended lower and lowers the hull, that result counts.", "The magnetic order is undecided, since the lowest states are too close to rank with confidence."]}, "run_times": {"relaxation_and_ground_state": ["The learned potential PET-OMat, first guess at the structure, which DFT may not use (10 atoms): 10 s on 4 vCPUs (AMD EPYC).", "r²SCAN single point, 4 runs (10 atoms, spin-polarised): from 29 s (64 k-points) to 88 s (392 k-points, light settings) on 4 vCPUs (AMD EPYC), summing to 3.7 min.", "r²SCAN single point (20 atoms, 196 k-points, spin-polarised, light settings): 3.4 min on 16 vCPUs (AMD EPYC).", "r²SCAN relaxation, 4 runs (spin-polarised): from 25 s (10 atoms, 324 k-points, 8 steps) to 66 s (20 atoms, 144 k-points, 7 steps) on 16 vCPUs (AMD EPYC), summing to 3.0 min.", "r²SCAN relaxation (10 atoms, 288 k-points, 6 steps): 30 s on 4 vCPUs (AMD EPYC).", "r²SCAN single point, 18 runs (10 atoms, light settings): from 11 s (324 k-points) to 4.5 min (324 k-points, spin-polarised) on 4 vCPUs (AMD EPYC), summing to 20 min.", "r²SCAN single point, 22 runs (spin-polarised): from 15 s (20 atoms, 196 k-points, light settings) to 96 s (40 atoms, 128 k-points, light settings) on 16 vCPUs, summing to 9.8 min.", "r²SCAN relaxation (20 atoms, 144 k-points, spin-polarised, 11 steps): 4.0 min on 16 vCPUs (AMD EPYC).", "r²SCAN single point with band energies (10 atoms, 676 k-points, bands at 162 k-points, spin-polarised): 16 s on 16 vCPUs (AMD EPYC).", "Together these used 7.1 vCPU-hours."]}}